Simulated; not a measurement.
{"formula": "Cr3Sb(PO4)6", "space_group": "P1", "property": "magnetic ground state among collinear orders", "method": {"name": "r²SCAN+U (U = 1 eV on Cr)", "program": "dft", "known_error": "On oxides and halides with a U in our tests, it told rightly whether a magnet has a net moment or is an antiferromagnet in 158 of 184, missed measured ordered moments by 0.3 μB on average, and gave an order to 10 of 11 that really have none. Its competing phases and elements may have used any of our builds. Put on one zero, their energies agreed within 0.13 meV per atom in nine of ten, but about one magnetic run in fifty ended in another state."}, "notes": ["The moments are spins alone, and a site's is that within a sphere whose radius is about 0.4 of its atom's shortest bond.", "A label such as Cr1 counts that element's sites, in the structure's order.", "The values with spin–orbit coupling rest on a further run, with no atom moved and the spins started along c. All the others leave it out.", "With a U, an order of the d orbitals can distort a crystal far more than it really does."], "caution": "Some of these results are doubtful; see the notes after them.", "values": {"magnetic_order": "ferromagnetic", "kind_of_order_is_decided_in_this_method": true, "net_moment_μB_per_formula_unit": 5.0, "magnetisation_T": 0.14, "site_moments_μB": {"Cr1": 1.76, "Cr2": 1.47, "Cr3": 1.68, "O6": -0.04, "O1": -0.07, "O10": -0.04, "O19": -0.05, "O14": -0.06, "O8": -0.05, "O17": -0.05, "O24": -0.07, "O3": -0.03, "O9": -0.07, "O4": -0.05, "O7": -0.04, "O11": -0.06}, "with_spin_orbit": {"sizes_of_spin_moments_μB": {"Cr": {"from": 1.47, "to": 1.76}}, "net_spin_moment_μB_per_formula_unit": 5.0}, "without_it_on_the_same_k_points": {"sizes_of_spin_moments_μB": {"Cr": {"from": 1.47, "to": 1.76}}, "net_spin_moment_μB_per_formula_unit": 5.0}, "list_of_orders": [{"order": "parallel spins", "energy_meV_per_magnetic_atom": 0}, {"order": "spins opposed in none of the Cr1–Cr2 pairs at 4.63 Å, none of the Cr2–Cr3 pairs at 4.85 Å, none at 4.88 Å and all of the Cr1–Cr2 pairs at 5.40 Å", "energy_meV_per_magnetic_atom": 8.1}, {"order": "spins opposed in all of the Cr1–Cr2 pairs at 4.63 Å, none of the Cr2–Cr3 pairs at 4.85 Å, none at 4.88 Å and none of the Cr1–Cr2 pairs at 5.40 Å", "energy_meV_per_magnetic_atom": 16.6}]}, "structure": {"cell": {"a": 8.202, "b": 8.21, "c": 8.653, "alpha": 61.77, "beta": 61.89, "gamma": 60.07}, "sites": [["Cr", "1a", 0, 0, 0], ["Cr", "1a", 0.213, 0.2155, 0.3613], ["Cr", "1a", 0.4929, 0.4958, 0.5169], ["Sb", "1a", 0.7094, 0.7089, 0.8754], ["P", "1a", 0.1113, 0.3819, 0.6902], ["P", "1a", 0.3198, 0.8935, 0.1872], ["P", "1a", 0.3801, 0.8196, 0.6893], ["P", "1a", 0.6032, 0.3166, 0.1926], ["P", "1a", 0.8191, 0.1121, 0.6883], ["P", "1a", 0.8899, 0.6037, 0.1904], ["O", "1a", 0.0914, 0.4556, 0.217], ["O", "1a", 0.1281, 0.1895, 0.8488], ["O", "1a", 0.1663, 0.3512, 0.5097], ["O", "1a", 0.1789, 0.874, 0.1336], ["O", "1a", 0.1882, 0.832, 0.8465], ["O", "1a", 0.24, 0.0936, 0.2121], ["O", "1a", 0.2515, 0.467, 0.6683], ["O", "1a", 0.3481, 0.7322, 0.3656], ["O", "1a", 0.3477, 0.9805, 0.5087], ["O", "1a", 0.4564, 0.2414, 0.2101], ["O", "1a", 0.4686, 0.6166, 0.6645], ["O", "1a", 0.5203, 0.8821, 0.0295], ["O", "1a", 0.5356, 0.8455, 0.7213], ["O", "1a", 0.55, 0.3512, 0.3724], ["O", "1a", 0.5741, 0.517, 0.034], ["O", "1a", 0.6144, 0.2491, 0.6751], ["O", "1a", 0.7291, 0.5499, 0.3651], ["O", "1a", 0.8126, 0.1703, 0.1507], ["O", "1a", 0.8447, 0.1287, 0.8449], ["O", "1a", 0.8478, 0.8972, 0.7221], ["O", "1a", 0.871, 0.813, 0.1493], ["O", "1a", 0.8853, 0.5743, 0.0284], ["O", "1a", 0.8976, 0.5376, 0.7211], ["O", "1a", 0.9768, 0.1652, 0.5069]], "relaxed_in": "r²SCAN+U (U = 1 eV on Cr)", "starting_structure": "a calculated one from the Materials Project"}, "ground_state": {"method": "r²SCAN+U", "program": "dft", "energy_above_hull_meV_per_atom": 48}, "notes_on_the_results": {"notes": ["By their coarse meshes of k-points, the list's energies can be several meV off.", "The crystal's relaxation moved far from the starting structure.", "The crystal's relaxation began in space group R3 with 34 atoms in the primitive cell, and didn't keep that symmetry.", "This is the lowest state found from 38 collinear starts. The list's distances and energies, per Cr, are from rougher runs with fewer k-points, on the structure relaxed from parallel spins. The list leaves out further states, from +17.3 up.", "The electrons with a U may settle in several states, and this is the lowest that a search found in this cell. The orbitals with a U have less symmetry than the starting structure, and the atoms were free to follow.", "In our tests on oxides of tetravalent or pentavalent Cr, so narrow a gap in r²SCAN with a U was typically a quarter of HSE06's. So it may be several times too narrow, though the only one that we could set against measurement was too wide."]}}